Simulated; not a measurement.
{"material": "amorphous SiO₂/largely crystalline HfO₂ with an oxide layer of 50% Dy and 50% Ti", "family": "dipole layers between amorphous silica and largely crystalline hafnia", "design": {"dopant": "Dy", "codopant": "Ti", "share": 50}, "added_cations_1e14_per_cm2": {"Dy": 3.63, "Ti": 3.63}, "method": "Learned potentials made this structure. NEP89 quenched the two films, and PET-MAD relaxed them, and then, with every mass set to 25 u, melted the middle of the stack at 5000 K, held it at 3200 K for 4.5 ps, cooled it to 1400 K in 9 ps and then to 100 K, and relaxed it. r²SCAN in our DFT code at 500 eV (PAW, Γ point, dipole correction) then relaxed it for up to 12 steps, towards 0.12 eV/Å. Atoms tagged 0 stayed where the potentials put them, and those tagged 2 moved as one body. The undoped stacks' and crystalline oxides' values were calculated beforehand in our DFT code, with the same PAW files. A threshold shift is the vacuum step of a blank, which is the same stack with a layer of HfO₂, less this stack's. The learned potential is poor for open 4f shells, so it melted Y in place of Dy, and only the DFT relaxation tells the two apart. There Dy is trivalent, with its 4f electrons held in the core, so their levels are left out of the gap.", "check_against_measurements": "This method missed its check: for six elements, differences between mean shifts were 0.32 V off, where 0.25 was allowed and predicting no change gives 0.44. That supports a large change's direction, and not its size. The other quantities are unchecked. Measured with Dy alone, in other stacks: about −0.25 V from a 1 nm cap, of which an unknown share reached the interface (Van Elshocht et al., Journal of Vacuum Science and Technology B 27, 209, 2009). Measured with Ti alone, in other stacks: about +0.25 V for 1 nm of its oxide (Maeng et al., Applied Physics Letters 96, 082905, 2010).", "limits": "There is no silicon channel, gate metal or fixed charge, and the layer was put at the interface by hand. The potentials have no explicit long-range electrostatics. PET-MAD's energies favour large dipoles more than r²SCAN's do, so it probably exaggerates differences between layers. The slab's free faces can set its gap. The melt's height is fixed by an assumed volume for each oxide, which the added thickness mostly repeats.", "note": "This is one small glass. Its step scatters from glass to glass by 0.6 to 1.2 V, depending on the layer, so only the mean of many is a prediction. A state's shares are as our DFT code divides it among the atoms, and another division would give other shares.", "caution": "Some of these results are doubtful; see the notes after them.", "zero_of_the_shifts": "The blank only adds HfO₂ to HfO₂, which should shift nothing, yet its vacuum step lies 0.26 ± 0.05 V from that of the stack with no layer, for an unknown cause. So the zero of these shifts is unsure by about that much, and those from the blank were mostly more negative than the measured ones. This layer's mean shift is negative from the blank and positive from the stack with no layer, so the calculation doesn't show which way it moves a threshold.", "threshold_shift_of_all_cells_V": {"mean": -0.219, "standard_error": 0.068, "cells": 127, "mean_from_the_stack_with_no_layer": 0.053}, "r2SCAN": {"vacuum_step_hafnia_less_silica_eV": -1.274, "slab_gap_eV": 3.645, "highest_filled_state_shares": {"O": 0.94, "Si": 0.0, "Hf": 0.05, "Dy": 0.0, "Ti": 0.01}, "lowest_empty_state_shares": {"O": 0.21, "Si": 0.02, "Hf": 0.02, "Dy": 0.01, "Ti": 0.75}, "threshold_shift_V": -0.121, "largest_force_left_eV_per_angstrom": 0.184, "dopants": {"Dy": {"effective_coordination_number": 5.26, "oxygen_bond_angstrom": 2.258, "share_of_its_oxygens_on_Si": 0.25, "share_of_its_oxygens_on_Hf": 0.75}, "Ti": {"effective_coordination_number": 4.35, "oxygen_bond_angstrom": 1.879, "share_of_its_oxygens_on_Si": 0.32, "share_of_its_oxygens_on_Hf": 0.63}}, "Si_O_Si_bridges": 42, "oxygens_on_one_Si": 12, "O_O_bonds": 0}, "structure_from_the_learned_potentials": {"cell_angstrom": [10.5, 10.5, 29.0], "elements": "O O Si O Si O O O O O Si Si O O O O O O O Si O O Si O O O O O Si O O O O Si O Si O Si O O Si O O O Si O O O Si O Si Si Si Si Si O O O O O O O O O Si Si Si Si O Si O Si O O O Hf O O O O O O O Hf Hf O O O O O Hf Hf O O O O O O Hf Hf O O Hf O Hf O O Hf Hf O Hf Hf O O Hf O Hf O O Hf O O O O O O Hf O Hf O O Hf O O O Hf O Hf Hf O O Hf Hf O O O Dy O O Ti O O Ti O Ti O Dy O O O O O O Dy Dy Ti", "tags": "1110110010000111110001001100101010111010100110110100000000110000011111112122121211122221112122111121111112211221122212222121222211221112112221121111111111111111111111", "positions_angstrom": [[7.15, 0.921, 12.001], [10.085, 3.931, 8.962], [1.261, 0.701, 9.248], [2.556, 7.418, 8.681], [10.158, 0.769, 13.167], [0.784, 8.322, 19.177], [2.048, 0.667, 7.854], [3.734, 3.728, 5.92], [1.326, 9.659, 9.754], [0.396, 8.59, 7.636], [4.088, 7.032, 8.331], [5.14, 9.681, 6.802], [4.251, 5.845, 7.243], [2.962, 3.145, 12.367], [9.692, 10.474, 11.851], [0.043, 6.691, 15.983], [0.593, 7.274, 10.194], [2.315, 5.84, 12.153], [7.866, 5.01, 7.531], [4.957, 4.532, 6.605], [5.914, 10.472, 8.003], [8.111, 10.315, 9.719], [1.022, 4.642, 8.494], [4.654, 8.32, 7.541], [8.908, 2.577, 10.811], [6.066, 8.808, 9.961], [7.579, 8.41, 7.832], [7.849, 2.363, 8.271], [2.269, 1.738, 11.975], [9.134, 9.117, 5.76], [3.287, 1.477, 16.213], [1.551, 3.405, 7.582], [6.844, 4.557, 9.872], [1.189, 8.236, 8.984], [7.654, 8.916, 11.987], [1.062, 5.92, 10.99], [5.005, 8.959, 12.389], [7.139, 3.821, 8.351], [4.77, 4.71, 11.56], [9.204, 5.132, 5.388], [3.501, 4.662, 12.542], [6.347, 9.361, 5.726], [3.873, 10.435, 6.128], [1.827, 5.049, 9.801], [6.225, 8.323, 11.501], [7.524, 7.031, 5.645], [6.404, 6.701, 11.557], [10.284, 1.266, 8.918], [2.306, 0.413, 6.27], [1.978, 1.627, 10.381], [7.704, 5.474, 5.983], [7.001, 9.549, 8.826], [0.225, 5.644, 5.776], [2.143, 3.384, 6.04], [7.676, 8.526, 6.207], [5.615, 3.677, 7.822], [6.231, 4.824, 5.576], [2.024, 1.841, 5.537], [4.825, 6.43, 9.609], [0.838, 1.8, 12.77], [0.423, 7.21, 5.32], [0.58, 5.734, 7.37], [1.295, 9.807, 5.605], [1.266, 4.502, 5.211], [0.193, 8.676, 6.045], [5.754, 5.55, 10.593], [2.032, 1.945, 17.244], [9.309, 2.514, 9.269], [10.321, 5.246, 11.688], [8.163, 10.336, 11.353], [3.095, 0.415, 12.42], [4.239, 10.116, 13.274], [9.199, 6.865, 21.954], [1.895, 0.448, 17.918], [7.449, 9.618, 23.727], [5.702, 8.329, 23.348], [2.959, 8.562, 17.98], [2.203, 4.345, 21.764], [7.15, 5.694, 20.045], [3.953, 1.935, 23.786], [5.002, 10.329, 17.512], [5.218, 0.796, 13.812], [0.383, 5.09, 17.856], [9.205, 3.086, 23.352], [0.45, 0.501, 22.253], [5.707, 4.337, 21.767], [0.455, 1.935, 23.781], [2.764, 6.842, 15.76], [4.396, 8.352, 19.948], [6.84, 8.454, 19.088], [9.2, 8.33, 23.346], [9.166, 5.14, 19.176], [3.946, 9.619, 23.722], [7.45, 7.177, 23.774], [2.648, 2.961, 18.311], [0.073, 3.216, 19.459], [3.867, 0.361, 20.162], [5.537, 2.237, 18.801], [7.451, 5.746, 22.248], [7.228, 4.133, 15.574], [6.812, 3.396, 13.595], [1.05, 4.629, 14.56], [3.056, 9.799, 16.465], [0.423, 5.713, 20.202], [2.16, 9.73, 19.591], [3.948, 7.179, 23.774], [3.951, 4.374, 23.719], [1.393, 7.148, 17.543], [1.818, 4.471, 19.344], [0.446, 9.62, 23.718], [3.949, 5.748, 22.248], [5.991, 3.929, 19.785], [7.466, 0.444, 20.177], [7.455, 1.933, 23.789], [3.951, 0.501, 22.26], [0.452, 4.376, 23.715], [4.425, 5.697, 16.242], [5.705, 9.588, 21.769], [2.202, 6.868, 21.95], [5.705, 3.083, 23.354], [2.204, 1.615, 21.965], [6.246, 6.003, 15.462], [5.7, 6.862, 21.957], [4.425, 5.394, 20.035], [2.198, 9.591, 21.764], [9.203, 4.34, 21.764], [2.204, 3.087, 23.35], [5.704, 1.612, 21.972], [5.217, 1.792, 16.902], [7.911, 3.336, 19.508], [9.202, 1.616, 21.968], [7.452, 0.498, 22.261], [8.18, 5.161, 17.241], [8.94, 1.705, 13.787], [5.211, 3.829, 16.505], [2.2, 8.331, 23.343], [9.052, 7.091, 18.621], [5.64, 10.101, 19.519], [0.45, 5.75, 22.242], [7.455, 4.374, 23.722], [9.195, 9.591, 21.767], [9.264, 1.772, 19.66], [10.202, 4.451, 16.031], [0.451, 7.18, 23.77], [6.833, 1.648, 15.702], [1.159, 8.96, 16.285], [7.556, 7.256, 16.98], [0.724, 2.399, 16.435], [8.733, 8.84, 15.846], [10.386, 8.414, 15.093], [0.364, 0.353, 20.187], [3.699, 5.184, 14.073], [1.82, 6.203, 14.243], [0.751, 7.568, 13.661], [5.479, 7.035, 19.573], [3.636, 9.43, 14.608], [9.187, 9.05, 19.535], [0.011, 10.323, 14.416], [5.402, 6.638, 17.773], [9.141, 0.466, 18.177], [8.804, 4.873, 14.558], [2.762, 5.72, 18.043], [8.806, 3.014, 16.351], [9.281, 0.94, 16.092], [9.0, 3.867, 12.52], [6.84, 1.612, 13.667]]}, "structure_after_r2SCAN": {"cell_angstrom": [10.5, 10.5, 29.0], "elements": "O O Si O Si O O O O O Si Si O O O O O O O Si O O Si O O O O O Si O O O O Si O Si O Si O O Si O O O Si O O O Si O Si Si Si Si Si O O O O O O O O O Si Si Si Si O Si O Si O O O Hf O O O O O O O Hf Hf O O O O O Hf Hf O O O O O O Hf Hf O O Hf O Hf O O Hf Hf O Hf Hf O O Hf O Hf O O Hf O O O O O O Hf O Hf O O Hf O O O Hf O Hf Hf O O Hf Hf O O O Dy O O Ti O O Ti O Ti O Dy O O O O O O Dy Dy Ti", "tags": "1110110010000111110001001100101010111010100110110100000000110000011111112122121211122221112122111121111112211221122212222121222211221112112221121111111111111111111111", "positions_angstrom": [[7.163, 0.742, 11.878], [10.075, 3.942, 8.951], [1.272, 0.697, 9.251], [2.556, 7.418, 8.681], [10.266, 0.706, 13.035], [0.836, 8.122, 19.084], [2.048, 0.667, 7.854], [3.734, 3.728, 5.92], [1.333, 9.655, 9.75], [0.396, 8.59, 7.636], [4.088, 7.032, 8.331], [5.14, 9.681, 6.802], [4.251, 5.845, 7.243], [3.07, 3.083, 12.28], [9.81, 10.529, 11.652], [0.307, 6.376, 15.556], [0.586, 7.269, 10.175], [2.356, 5.793, 12.068], [7.866, 5.01, 7.531], [4.957, 4.532, 6.605], [5.914, 10.472, 8.003], [8.175, 10.304, 9.619], [1.022, 4.642, 8.494], [4.654, 8.32, 7.541], [8.864, 2.628, 10.799], [6.145, 8.772, 9.977], [7.579, 8.41, 7.832], [7.849, 2.363, 8.271], [2.453, 1.645, 11.909], [9.134, 9.117, 5.76], [3.34, 1.169, 15.827], [1.551, 3.405, 7.582], [6.91, 4.546, 9.897], [1.189, 8.236, 8.984], [7.912, 8.792, 11.855], [1.06, 5.921, 10.982], [5.257, 8.848, 12.413], [7.139, 3.821, 8.351], [4.792, 4.697, 11.456], [9.204, 5.132, 5.388], [3.518, 4.613, 12.441], [6.347, 9.361, 5.726], [3.873, 10.435, 6.128], [1.828, 5.047, 9.79], [6.429, 8.249, 11.483], [7.524, 7.031, 5.645], [6.587, 6.602, 11.513], [10.299, 1.286, 8.941], [2.306, 0.413, 6.27], [2.037, 1.611, 10.344], [7.704, 5.474, 5.983], [7.001, 9.549, 8.826], [0.225, 5.644, 5.776], [2.143, 3.384, 6.04], [7.676, 8.526, 6.207], [5.615, 3.677, 7.822], [6.231, 4.824, 5.576], [2.024, 1.841, 5.537], [4.897, 6.48, 9.588], [1.109, 1.537, 12.806], [0.423, 7.21, 5.32], [0.58, 5.734, 7.37], [1.295, 9.807, 5.605], [1.266, 4.502, 5.211], [0.193, 8.676, 6.045], [5.774, 5.556, 10.548], [2.13, 1.682, 16.837], [9.311, 2.523, 9.268], [10.289, 5.264, 11.64], [8.283, 10.267, 11.239], [3.485, 0.424, 12.194], [4.41, 10.022, 13.195], [9.314, 6.614, 21.615], [1.956, 0.225, 17.58], [7.564, 9.366, 23.389], [5.817, 8.078, 23.009], [2.924, 8.315, 17.801], [2.318, 4.094, 21.425], [7.304, 5.489, 19.747], [4.068, 1.684, 23.448], [5.062, 10.068, 17.185], [5.408, 0.558, 13.975], [0.381, 4.767, 17.469], [9.32, 2.835, 23.013], [0.566, 0.25, 21.914], [5.822, 4.085, 21.428], [0.57, 1.684, 23.442], [2.908, 6.87, 15.581], [4.568, 8.125, 19.625], [7.004, 8.195, 18.724], [9.315, 8.078, 23.007], [9.253, 4.817, 18.833], [4.061, 9.368, 23.383], [7.565, 6.926, 23.436], [2.713, 2.738, 17.883], [0.124, 2.971, 19.122], [3.98, 0.119, 19.824], [5.636, 2.014, 18.409], [7.566, 5.495, 21.909], [7.331, 3.909, 15.485], [6.777, 3.241, 13.406], [1.391, 4.441, 14.261], [3.044, 9.444, 16.207], [0.518, 5.468, 19.834], [2.211, 9.553, 19.295], [4.063, 6.928, 23.435], [4.066, 4.123, 23.381], [1.267, 6.93, 17.412], [1.877, 4.184, 18.996], [0.562, 9.369, 23.38], [4.064, 5.497, 21.909], [6.114, 3.699, 19.398], [7.563, 0.187, 19.841], [7.57, 1.682, 23.45], [4.066, 0.25, 21.921], [0.568, 4.125, 23.376], [4.497, 5.506, 15.931], [5.82, 9.336, 21.43], [2.317, 6.616, 21.611], [5.82, 2.832, 23.016], [2.319, 1.364, 21.627], [6.336, 5.775, 15.199], [5.816, 6.61, 21.619], [4.565, 5.152, 19.676], [2.313, 9.34, 21.425], [9.318, 4.089, 21.426], [2.319, 2.836, 23.011], [5.819, 1.361, 21.634], [5.259, 1.534, 16.51], [8.002, 3.057, 19.287], [9.317, 1.364, 21.629], [7.568, 0.247, 21.922], [7.853, 4.899, 17.216], [9.008, 1.581, 13.646], [5.225, 3.599, 16.205], [2.315, 8.08, 23.004], [9.372, 6.845, 18.068], [5.736, 9.841, 19.161], [0.565, 5.499, 21.903], [7.57, 4.122, 23.384], [9.31, 9.339, 21.428], [9.345, 1.497, 19.362], [10.454, 4.197, 15.572], [0.566, 6.929, 23.431], [7.053, 1.606, 15.557], [1.059, 8.729, 16.143], [7.552, 7.033, 16.712], [0.828, 2.13, 16.012], [8.71, 8.409, 15.428], [10.394, 8.273, 14.797], [0.461, 0.171, 19.865], [3.838, 5.142, 13.929], [1.856, 6.197, 14.167], [0.835, 7.515, 13.383], [5.593, 6.78, 19.245], [3.547, 9.253, 14.301], [9.25, 8.78, 19.207], [-0.015, 10.153, 14.24], [5.399, 6.522, 17.451], [9.24, 0.171, 17.884], [8.871, 4.629, 14.324], [2.707, 5.526, 17.775], [8.997, 2.94, 16.274], [9.361, 0.869, 15.883], [8.502, 4.28, 12.089], [6.981, 1.497, 13.526]]}, "notes_on_the_results": {"known_limit": "Where our DFT code holds a lanthanide's 4f shell in the core, it uses pslibrary's PAW files with an added f projector. That projector was set by agreement with VASP, so a repeat in VASP isn't wholly independent. "}, "run_times": ["melt and quench of 2 cells with the learned potential PET-MAD, 64 runs (166 atoms): 2,446 to 5,198 s each on 4 vCPUs (AMD EPYC, Intel Xeon).", "r²SCAN relaxation in our DFT code, 127 runs (166 atoms): 114 to 1,018 s each on 16 vCPUs (AMD EPYC, Intel Xeon).", "HSE06 single point in our DFT code, 4 runs (166 atoms): 541 to 1,932 s each on 16 vCPUs (AMD EPYC, Intel Xeon)."]}